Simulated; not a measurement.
{"formula": "SrCoGe", "space_group": "P4/nmm", "property": "a calculation that gave no result", "of": {"calculation": "the spins' linear response", "settings": {"transition": "Néel", "functional": "r2SCAN"}}, "method": {"name": "the spins' linear response, for the crystal as relaxed in r²SCAN+rVV10", "program": "dft"}, "notes": ["The remaining notes are on the crystal's structure and ground state.", "r²SCAN puts the magnetic metals Cr, Fe and Co too low in energy beside many of their compounds, so one that has been made can seem unstable, most of all where that element is among its competing phases.", "r²SCAN+rVV10 can give a metal moments that are too large, or that the real one lacks, and can choose the wrong order."], "caution": "The crystal's structure or ground state is in some doubt; see the notes after the results.", "structure": {"origin_choice": 2, "cell": {"a": 4.046, "c": 8.784}, "sites": [["Sr", "2c", 0.25, 0.25, 0.3], ["Co", "2a", 0.75, 0.25, 0], ["Ge", "2c", 0.25, 0.25, 0.86]], "relaxed_in": "r²SCAN+rVV10", "starting_structure": "a calculated one from the Alexandria database"}, "ground_state": {"method": "r²SCAN+rVV10", "program": "dft", "energy_above_hull_meV_per_atom": 136, "magnetic_order": "antiferromagnetic"}, "notes_on_the_results": {"notes": ["The calculation in r²SCAN gave no ordering temperature. The response couldn't be completed, as happens where a moment dies on the finer mesh or the state is unstable, so there are no values.", "The remaining notes are on the crystal's structure and ground state.", "An estimate puts this formula's other structure higher. It rests on a stored DFT result in the DFT code's r²SCAN+rVV10.", "In its magnetic order, a distortion strains the crystal by up to 0.8%, which is averaged out in the structure that is given."]}, "run_times": {"this_calculation": ["r²SCAN single point (12 atoms, 75 k-points, spin-polarised, light settings): 18 s on 4 vCPUs (AMD EPYC).", "r²SCAN single point with exchange couplings, stopped by an error (12 atoms, 450 k-points, spin-polarised): 12 min on 16 vCPUs (AMD EPYC).", "Together these used 3.3 vCPU-hours."]}}